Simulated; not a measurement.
{"formula": "SbSe2", "space_group": "Cmcm", "property": "Mössbauer parameters", "of": {"nucleus": "121Sb"}, "method": {"name": "r²SCAN+rVV10", "program": "dft", "known_error": "In our tests its isomer shifts missed 16 measured ones by 0.5 mm/s on average, and its quadrupole couplings missed 83 measured ones of various elements, three of them Sb's, by 10% in the median."}, "notes": ["The parameters are for atoms at rest. Velocities are for the γ ray of 37.13 keV. The coupling is eQVzz, for the ground level's tabulated quadrupole moment Q of −543 mb (Stone, IAEA, INDC(NDS)-0833, 2021).", "The isomer shift is against InSb, from the density at the nucleus by a straight line that is fitted to the measured shifts of 16 sites. In our tests that line put InSb itself at +0.47 mm/s, and not at zero. How well it ranks similar crystals hasn't been tested.", "Spin–orbit coupling is left out, which can move the gradients at and beside Sb. In our tests it moved some heavy elements' by next to nothing, and Bi's in Bi₂Se₃ by over half.", "Where the asymmetry is near 1, the signs and Vzz's axis say little."], "caution": "Some of these results are doubtful; see the notes after them.", "values": {"sites": {"Sb": {"isomer_shift_mm_per_s": -6.3, "quadrupole_coupling_mm_per_s": 1.31, "Vzz_1e21_V_per_m2": -2.99, "asymmetry": 0.85, "Vzz_axis": "along c (towards a neighbouring Se)"}}}, "structure": {"cell": {"a": 3.987, "b": 13.931, "c": 5.563}, "sites": [["Sb", "4c", 0, 0.1622, 0.25], ["Se", "4c", 0, 0.5179, 0.25], ["Se", "4c", 0, 0.8153, 0.25]], "relaxed_in": "r²SCAN+rVV10", "starting_structure": "a calculated one from the Alexandria database"}, "ground_state": {"method": "r²SCAN+rVV10", "program": "dft", "energy_above_hull_meV_per_atom": 93, "magnetic_order": "none"}, "notes_on_the_results": {"notes": ["At Sb, a coarser mesh of k-points changes the quadrupole coupling by 0.11 mm/s.", "By Löwdin's projections, Sb's valence shell holds 1.87 s and 2.51 p electrons, of which the p orbital along the axis of Vzz holds 0.84 electrons, and the two across it 0.83 each on average. These counts move charge from anions to cations, so they compare only between sites with like neighbours, and to about 0.03 electron. In our tests an imbalance of under 0.2 electron followed the gradient poorly. In a few test crystals an s electron was worth about −19 mm/s of shift, and a p electron +1.", "The remaining notes are on the crystal's structure and ground state.", "The crystal lies 93 meV per atom above another structure of this formula, one built by analogy with a form of BiSe₂, in space group C2/m, whose strongest bonds, judged by their lengths, form layers."]}, "run_times": {"this_property": ["r²SCAN+rVV10 single point with electric field gradients, 2 runs (6 atoms): 13 s (1,296 k-points) and 17 s (2,646 k-points) on 16 vCPUs (AMD EPYC).", "r²SCAN+rVV10 single point (6 atoms, 576 k-points): 30 s on 4 vCPUs (AMD EPYC).", "Together these used 10 vCPU-minutes."]}}